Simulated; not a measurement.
{"formula": "NdH2I", "space_group": "R-3m", "property": "refractive index and optical absorption", "method": {"name": "r²SCAN+rVV10 by independent particles, moved to HSE06's gap, without excitons, local fields, phonons or spin–orbit coupling", "program": "our DFT code", "known_error": "We have no test with 4f electrons held in the core, and in our tests on 54 other crystals with direct gaps over 1.2 eV, it missed the refractive index measured below the gap by 3% on average."}, "notes": ["Local fields would lower the index and the absorption most for light polarised perpendicular to its layers. In our tests on four layered semiconductors, that index less the one within the layers was 0.2 to 0.6 too high, so a large birefringence may be half the real one, and a small one many times too small or of the wrong sign. If p, d or f levels of I form a band edge, spin–orbit coupling mixes them, which can shrink the spread between polarisations. The 4f electrons of Nd are held in the core, so every transition from or to them is missing, and the real crystal can absorb light below these onsets.", "The onsets share the error of HSE06's gap. In our tests on six semiconductors with 4f electrons in the core, HSE06's gap was narrower than the measured one, mostly an edge of absorption, by 0.35 eV on average and by up to 0.6.", "The remaining notes are on the crystal's structure and ground state.", "Nd is calculated as trivalent, with its 4f electrons held in the core, so their moment and levels are left out. Its PAW file is pslibrary's, regenerated with an added f projector that was set by agreement with VASP.", "The gap in r²SCAN+rVV10 is typically 20 to 30% too narrow, by our tests.", "The ground state's values with spin–orbit coupling are our DFT code's without it, plus the changes that VASP finds in r²SCAN, since our DFT code can't add it with our PAW files that hold 4f electrons in the core."], "caution": "Some of these results are doubtful; see the notes after them.", "structure": {"cell": {"a": 3.997, "c": 33.717}, "sites": [["Nd", "6c", 0, 0, 0.1174], ["H", "6c", 0, 0, 0.1868], ["H", "6c", 0, 0, 0.4558], ["I", "6c", 0, 0, 0.2815]], "relaxed_in": "r²SCAN+rVV10", "starting_structure": "a calculated one from the Open Quantum Materials Database"}, "values": {"refractive_index_at_long_wavelengths": 2.39, "electronic_permittivity": 5.72, "refractive_index_at_589_nm": 2.58, "refractive_index_at_589_nm_by_polarisation": {"across c": 2.64, "along c": 2.47}, "birefringence_at_long_wavelengths": 0.084, "birefringence_at_589_nm": 0.176, "abbe_number": null, "onset_of_direct_absorption_at_1_per_μm_eV": 2.66, "onset_above_band_gap_eV": 0.3, "onset_of_direct_absorption_at_10_per_μm_eV": 2.66, "direct_absorption_at_589_nm_per_μm": 0, "efficiency_of_an_ideal_solar_cell_0.5_μm_thick_by_direct_absorption_percent": 8.3}, "ground_state": {"method": "r²SCAN+rVV10", "program": "our DFT code", "energy_above_hull_meV_per_atom": 0, "magnetic_order_without_4f_moments": "none"}, "notes_on_the_results": {"notes": ["Every transition is moved up by 0.41 eV, which makes the least direct gap 2.66 eV, as in HSE06. The band gap in HSE06 is 2.37 eV, and without phonons nothing is absorbed between the two.", "The transition across r²SCAN+rVV10's least direct gap, at Γ, is allowed: its Kane energy 2|p|²/m is 9.86 eV, as a mean over polarisations (15 across c and 0.00 along c). That is summed over the 2 transitions within about 0.03 eV of the lowest.", "Some polarisation reaches 1 per μm at 2.66 eV, and at 2.78 eV all of them do, a spread of 0.12 eV. By axis, it is first reached at 2.66 eV across c and 2.78 eV along c.", "Up to 10 eV, the mean ε₂, smoothed by 0.1 eV, has peaks of 2.1 at 2.8 eV, 6.5 at 4.7 eV and 8.6 at 6.4 eV.", "The mean index rises by 0.3326 from 656 to 486 nm, for an Abbe number of 4.8, which doesn't count, since the crystal absorbs at or near those wavelengths.", "Sunlight (AM1.5G) offers 8.0 mA/cm² above the band gap of 2.37 eV, of which a film 500 nm thick on a mirror, with no reflection at its front, absorbs 4.4 by direct transitions. With only the radiative loss of a perfect absorber with that gap, a film's efficiency would be 8.3%.", "Spin–orbit coupling, which is left out, narrows the least direct gap by an estimated 0.06 eV, and may move the onsets by as much."]}, "run_times": {"this_property": ["Our DFT code, HSE06 single point with band energies (8 atoms, 100 k-points, bands at 2 k-points): 54 s on 16 vCPUs (Intel Xeon).", "Our DFT code, r²SCAN+rVV10 single point with independent-particle optics (8 atoms, 98 k-points, 71 bands, k·p interpolation between the k-points): 34 s on 4 vCPUs (Intel Xeon).", "Our DFT code, r²SCAN+rVV10 single point with independent-particle optics (8 atoms, 98 k-points, 1 k-point for the optics, 24 empty bands): 18 s on 4 vCPUs (Intel Xeon).", "Together these used 18 vCPU-minutes."]}}